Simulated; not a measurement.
{"formula": "Mn3Co3Si2", "space_group": "R3m", "property": "magnetic moments under pressure", "method": {"name": "r²SCAN, from cells of slightly less and more volume with the shape and atoms relaxed, at 0 K", "program": "dft", "known_error": "In our tests of r²SCAN on three strongly magnetic metals, the net moment's fall with pressure was within 12% of the measured one in two of them, but three times too small in YFe₂, and in 29 crystals whose d ln m/d ln V was 1 or more, another meta-GGA found no magnetic order in half, and typically differed by a factor of two in the rest."}, "notes": ["r²SCAN can give V, Cr or Mn moments that are too large, or that the real metal lacks, and may then make it far too soft. In one test, on ten metals in which a third or more of the atoms were of those elements and had at least 1 μB, three bulk moduli were 24 to 43% below the measured ones, and the rest within 18%.", "The remaining notes are on the crystal's structure and ground state.", "r²SCAN puts the magnetic metals Cr, Fe and Co too low in energy beside many of their compounds, so one that has been made can seem unstable, most of all where that element is among its competing phases.", "r²SCAN can give a metal moments that are too large, or that the real one lacks, and can choose the wrong order.", "r²SCAN's large moments on Mn made several metals' volumes over 5% too large in our tests."], "structure": {"cell": {"a": 3.99, "c": 19.508}, "sites": [["Mn", "3a", 0, 0, 0], ["Mn", "3a", 0, 0, 0.1271], ["Mn", "3a", 0, 0, 0.5027], ["Co", "3a", 0, 0, 0.3778], ["Co", "3a", 0, 0, 0.6255], ["Co", "3a", 0, 0, 0.8748], ["Si", "3a", 0, 0, 0.254], ["Si", "3a", 0, 0, 0.748]], "relaxed_in": "r²SCAN", "starting_structure": "a guess, made by putting other elements into another crystal's structure, and relaxing or resizing it with learned potentials"}, "values": {"log_moment_slope_with_log_volume": 1.58, "hydrostatic_bulk_modulus_GPa": 165}, "ground_state": {"method": "r²SCAN", "program": "dft", "energy_above_hull_meV_per_atom": 23, "magnetic_order": "ferrimagnetic"}, "notes_on_the_results": {"notes": ["With 2% less and more volume (steps of 0.02 in ln V), and the shape and atoms relaxed, in the same magnetic order, the pressure changes by +3.50 and −3.12 GPa, which is a bulk modulus of 165 GPa. Each 1% of volume changes a by 0.33% and c by 0.35%.", "The integral of the spin density's size, which is 1.64 μB per atom, changes by −3.18% when squeezed and by +3.13% when stretched, so d ln m/d ln V is 1.58. The net moment doesn't change."]}, "run_times": {"this_property": ["r²SCAN relaxation in a fixed cell, 5 runs (8 atoms, 1,323 k-points, spin-polarised): from 19 s (1 step) to 41 s (4 steps) on 16 vCPUs (AMD EPYC), summing to 2.6 min."]}}